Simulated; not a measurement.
{"material": "amorphous SiO₂/largely crystalline HfO₂ with an oxide layer of 75% Sm and 25% Zr", "family": "dipole layers between amorphous silica and largely crystalline hafnia", "design": {"dopant": "Zr", "codopant": "Sm", "share": 75}, "added_cations_1e14_per_cm2": {"Sm": 5.44, "Zr": 1.81}, "method": "Learned potentials made this structure. NEP89 quenched the two films, and PET-MAD relaxed them, and then, with every mass set to 25 u, melted the middle of the stack at 5000 K, held it at 3200 K for 4.5 ps, cooled it to 1400 K in 9 ps and then to 100 K, and relaxed it. r²SCAN in our DFT code at 500 eV (PAW, Γ point, dipole correction) then relaxed it for up to 12 steps, towards 0.12 eV/Å. Atoms tagged 0 stayed where the potentials put them, and those tagged 2 moved as one body. The undoped stacks' and crystalline oxides' values were calculated beforehand in our DFT code, with the same PAW files. A threshold shift is the vacuum step of a blank, which is the same stack with a layer of HfO₂, less this stack's. The learned potential is poor for open 4f shells, so it melted Y in place of Sm, and only the DFT relaxation tells the two apart. There Sm is trivalent, with its 4f electrons held in the core, so their levels are left out of the gap.", "check_against_measurements": "This method missed its check: for six elements, differences between mean shifts were 0.32 V off, where 0.25 was allowed and predicting no change gives 0.44. That supports a large change's direction, and not its size. The other quantities are unchecked. No measured shift was compared for Sm. No measured shift was compared for Zr.", "limits": "There is no silicon channel, gate metal or fixed charge, and the layer was put at the interface by hand. The potentials have no explicit long-range electrostatics. PET-MAD's energies favour large dipoles more than r²SCAN's do, so it probably exaggerates differences between layers. The slab's free faces can set its gap. The melt's height is fixed by an assumed volume for each oxide, which the added thickness mostly repeats.", "note": "This is one small glass. Its step scatters from glass to glass by 0.6 to 1.2 V, depending on the layer, so only the mean of many is a prediction. A state's shares are as our DFT code divides it among the atoms, and another division would give other shares.", "caution": "Some of these results are doubtful; see the notes after them.", "zero_of_the_shifts": "The blank only adds HfO₂ to HfO₂, which should shift nothing, yet its vacuum step lies 0.26 ± 0.05 V from that of the stack with no layer, for an unknown cause. So the zero of these shifts is unsure by about that much, and those from the blank were mostly more negative than the measured ones.", "threshold_shift_of_all_cells_V": {"mean": -0.406, "standard_error": 0.067, "cells": 128, "mean_from_the_stack_with_no_layer": -0.142}, "r2SCAN": {"vacuum_step_hafnia_less_silica_eV": -0.549, "slab_gap_eV": 3.932, "highest_filled_state_shares": {"Si": 0.0, "O": 0.95, "Hf": 0.05, "Sm": 0.0, "Zr": 0.0}, "lowest_empty_state_shares": {"Si": 0.03, "O": 0.55, "Hf": 0.2, "Sm": 0.14, "Zr": 0.07}, "threshold_shift_V": -0.924, "largest_force_left_eV_per_angstrom": 0.239, "dopants": {"Sm": {"effective_coordination_number": 5.14, "oxygen_bond_angstrom": 2.315, "share_of_its_oxygens_on_Si": 0.31, "share_of_its_oxygens_on_Hf": 0.62}, "Zr": {"effective_coordination_number": 5.33, "oxygen_bond_angstrom": 2.074, "share_of_its_oxygens_on_Si": 0.17, "share_of_its_oxygens_on_Hf": 0.67}}, "Si_O_Si_bridges": 45, "oxygens_on_one_Si": 6, "O_O_bonds": 0}, "structure_from_the_learned_potentials": {"cell_angstrom": [10.5, 10.5, 29.0], "elements": "Si Si O O O O O Si O O Si O O O Si O O O Si O O Si Si O O O O Si O O O O Si O Si O Si O Si O O O O O Si O Si Si Si O O Si Si O O O O O O Si O O O O O Si O Si Si O Si O O O O Hf O Hf Hf Hf O O O O O O Hf Hf Hf O O O Hf Hf Hf O O O O O Hf O O O O Hf Hf O O Hf O Hf O O O Hf Hf O O O Hf Hf O O Hf O Hf Hf O Hf O Hf O O O O O O O O O O O O Sm Sm O O O Sm Zr O O Sm O O O Sm O Sm O O Zr O O", "tags": "000111010100000011001001000110110001111011011111100000000101101100010110222122122112112112122112112122221111222212121212121111222122111111112222111111111111111111111", "positions_angstrom": [[7.484, 8.54, 6.027], [7.099, 0.85, 6.016], [1.597, 6.34, 5.685], [5.421, 1.163, 11.92], [5.682, 4.184, 12.142], [8.009, 9.889, 11.399], [4.735, 9.194, 8.694], [4.016, 8.192, 11.445], [6.748, 2.186, 5.15], [10.317, 0.686, 11.0], [2.865, 2.581, 6.152], [6.34, 3.605, 7.26], [8.898, 7.745, 6.074], [1.711, 3.65, 5.716], [1.023, 4.974, 6.327], [5.766, 0.5, 6.916], [1.567, 0.929, 14.661], [8.083, 4.588, 11.655], [5.43, 6.338, 5.791], [4.28, 2.982, 5.512], [6.968, 2.594, 10.392], [6.027, 9.98, 8.166], [9.657, 0.68, 7.846], [10.287, 3.231, 11.241], [5.428, 6.012, 7.406], [2.886, 7.628, 7.642], [1.308, 4.886, 7.929], [2.908, 5.56, 10.82], [1.685, 6.341, 10.036], [9.919, 5.189, 6.135], [6.519, 0.301, 9.456], [10.041, 5.91, 12.246], [6.574, 5.019, 8.043], [10.076, 2.051, 8.64], [5.82, 3.424, 5.719], [1.833, 2.148, 10.035], [5.83, 1.426, 10.377], [9.378, 2.402, 16.057], [9.727, 7.518, 12.537], [6.456, 7.503, 5.361], [4.464, 1.934, 9.707], [9.832, 5.164, 9.704], [7.07, 8.876, 7.575], [4.122, 6.627, 10.977], [6.708, 4.092, 10.915], [6.413, 4.996, 9.631], [9.657, 4.717, 11.221], [7.038, 8.983, 12.387], [9.446, 9.854, 10.622], [3.097, 2.569, 7.752], [2.08, 8.963, 5.556], [1.762, 10.338, 6.386], [2.645, 7.499, 6.037], [8.332, 1.097, 7.036], [2.472, 10.2, 7.83], [7.482, 9.965, 5.216], [10.321, 6.966, 8.086], [3.003, 8.834, 10.24], [4.007, 6.961, 5.348], [0.595, 5.88, 8.983], [5.628, 8.626, 11.615], [2.395, 1.121, 5.632], [9.403, 9.994, 8.98], [3.361, 4.293, 9.887], [0.201, 0.15, 6.716], [9.241, 6.435, 6.964], [7.943, 5.784, 7.656], [0.233, 2.043, 10.195], [3.154, 8.936, 8.564], [10.094, 8.467, 11.23], [3.153, 2.783, 9.341], [5.884, 4.93, 5.063], [5.571, 4.176, 21.92], [5.573, 7.676, 21.914], [8.098, 0.683, 22.114], [0.257, 0.633, 16.427], [8.095, 7.681, 22.111], [4.314, 0.676, 23.498], [2.478, 2.335, 18.505], [9.564, 4.178, 23.51], [2.844, 7.673, 22.105], [9.002, 7.312, 18.01], [1.44, 5.969, 20.189], [0.324, 0.689, 21.916], [1.395, 9.386, 16.362], [9.388, 5.843, 20.112], [4.316, 4.174, 23.503], [8.375, 2.413, 17.864], [2.642, 2.535, 15.178], [5.604, 2.428, 23.877], [4.28, 1.184, 14.756], [0.32, 4.176, 21.926], [9.564, 7.679, 23.498], [2.334, 6.136, 18.096], [0.114, 4.222, 19.853], [3.165, 2.422, 23.932], [1.284, 0.61, 18.334], [1.524, 2.55, 20.243], [0.356, 9.431, 23.86], [1.443, 4.306, 18.24], [1.732, 9.427, 22.393], [0.322, 7.675, 21.916], [2.848, 0.679, 22.107], [3.165, 9.424, 23.918], [1.423, 9.439, 20.22], [10.329, 0.477, 19.858], [7.939, 5.747, 18.617], [1.087, 6.125, 16.276], [8.414, 5.934, 23.931], [9.568, 0.68, 23.501], [5.575, 0.686, 21.918], [1.728, 2.426, 22.406], [1.112, 7.808, 18.233], [5.604, 9.427, 23.865], [3.729, 0.751, 18.722], [6.98, 5.929, 22.403], [5.186, 4.804, 17.022], [8.096, 4.18, 22.123], [6.866, 3.895, 17.992], [3.166, 5.929, 23.929], [2.553, 9.417, 18.236], [6.983, 9.431, 22.402], [6.044, 6.48, 17.996], [3.951, 2.923, 16.982], [10.356, 7.688, 19.836], [7.032, 1.212, 16.839], [4.313, 7.674, 23.493], [1.728, 5.924, 22.405], [8.417, 9.43, 23.929], [5.024, 6.606, 19.724], [0.354, 5.931, 23.877], [6.98, 2.43, 22.408], [3.556, 5.862, 16.461], [6.848, 5.995, 20.316], [3.623, 7.8, 18.929], [1.383, 2.429, 16.773], [9.347, 2.44, 19.795], [9.124, 5.451, 15.4], [9.38, 0.632, 18.014], [9.277, 9.352, 20.121], [8.416, 2.429, 23.937], [5.604, 5.928, 23.87], [0.356, 2.426, 23.88], [2.844, 4.175, 22.12], [2.94, 9.72, 14.661], [10.136, 7.831, 16.093], [8.028, 7.609, 12.706], [9.395, 4.302, 18.04], [3.345, 8.379, 12.933], [7.58, 4.993, 13.997], [5.282, 2.548, 13.355], [2.374, 5.17, 12.255], [0.04, 7.812, 13.88], [4.974, 0.876, 16.951], [6.034, 5.177, 15.335], [3.844, 3.764, 14.15], [6.829, 9.777, 13.765], [2.575, 5.67, 14.271], [4.012, 5.106, 19.013], [7.894, 0.78, 14.869], [3.908, 9.541, 16.638], [7.099, 2.739, 14.059], [0.055, 4.355, 16.236], [1.29, 3.965, 14.661], [9.436, 9.97, 15.507]]}, "structure_after_r2SCAN": {"cell_angstrom": [10.5, 10.5, 29.0], "elements": "Si Si O O O O O Si O O Si O O O Si O O O Si O O Si Si O O O O Si O O O O Si O Si O Si O Si O O O O O Si O Si Si Si O O Si Si O O O O O O Si O O O O O Si O Si Si O Si O O O O Hf O Hf Hf Hf O O O O O O Hf Hf Hf O O O Hf Hf Hf O O O O O Hf O O O O Hf Hf O O Hf O Hf O O O Hf Hf O O O Hf Hf O O Hf O Hf Hf O Hf O Hf O O O O O O O O O O O O Sm Sm O O O Sm Zr O O Sm O O O Sm O Sm O O Zr O O", "tags": "000111010100000011001001000110110001111011011111100000000101101100010110222122122112112112122112112122221111222212121212121111222122111111112222111111111111111111111", "positions_angstrom": [[7.484, 8.54, 6.027], [7.099, 0.85, 6.016], [1.597, 6.34, 5.685], [5.727, 1.212, 12.047], [5.516, 4.244, 11.91], [7.962, 9.85, 11.438], [4.735, 9.194, 8.694], [3.942, 8.04, 11.338], [6.748, 2.186, 5.15], [10.268, 0.64, 10.98], [2.865, 2.581, 6.152], [6.34, 3.605, 7.26], [8.898, 7.745, 6.074], [1.711, 3.65, 5.716], [1.023, 4.974, 6.327], [5.766, 0.5, 6.916], [0.984, 1.048, 14.282], [8.042, 4.516, 11.618], [5.43, 6.338, 5.791], [4.28, 2.982, 5.512], [6.923, 2.616, 10.229], [6.027, 9.98, 8.166], [9.657, 0.68, 7.846], [10.255, 3.175, 11.237], [5.428, 6.012, 7.406], [2.886, 7.628, 7.642], [1.308, 4.886, 7.929], [2.91, 5.416, 10.716], [1.649, 6.256, 10.053], [9.919, 5.189, 6.135], [6.516, 0.268, 9.481], [10.098, 5.881, 12.134], [6.574, 5.019, 8.043], [10.076, 2.051, 8.64], [5.82, 3.424, 5.719], [1.819, 2.09, 10.049], [5.87, 1.388, 10.447], [8.827, 2.491, 15.595], [9.716, 7.472, 12.364], [6.456, 7.503, 5.361], [4.39, 1.789, 9.899], [9.792, 5.093, 9.664], [7.07, 8.876, 7.575], [4.095, 6.511, 10.82], [6.674, 4.081, 10.825], [6.438, 5.076, 9.613], [9.614, 4.651, 11.189], [6.926, 8.823, 12.266], [9.371, 9.835, 10.578], [3.097, 2.569, 7.752], [2.08, 8.963, 5.556], [1.762, 10.338, 6.386], [2.645, 7.499, 6.037], [8.332, 1.097, 7.036], [2.472, 10.2, 7.83], [7.482, 9.965, 5.216], [10.321, 6.966, 8.086], [2.947, 8.78, 10.197], [4.007, 6.961, 5.348], [0.558, 5.848, 8.98], [5.563, 8.472, 11.423], [2.395, 1.121, 5.632], [9.336, 9.997, 8.95], [3.408, 4.217, 9.734], [0.201, 0.15, 6.716], [9.241, 6.435, 6.964], [7.943, 5.784, 7.656], [0.217, 2.005, 10.193], [3.154, 8.936, 8.564], [10.024, 8.414, 11.054], [3.158, 2.679, 9.343], [5.884, 4.93, 5.063], [4.808, 4.186, 21.51], [4.81, 7.686, 21.504], [7.335, 0.693, 21.704], [-0.346, 0.737, 15.995], [7.332, 7.691, 21.701], [3.551, 0.686, 23.088], [1.846, 2.362, 18.167], [8.801, 4.189, 23.1], [2.081, 7.683, 21.695], [8.224, 7.35, 17.692], [0.699, 5.991, 19.791], [-0.439, 0.699, 21.506], [0.741, 9.475, 16.058], [8.643, 5.829, 19.713], [3.553, 4.184, 23.093], [7.72, 2.443, 17.335], [2.081, 2.65, 14.851], [4.841, 2.438, 23.467], [3.688, 1.266, 14.315], [-0.443, 4.186, 21.516], [8.801, 7.689, 23.088], [1.61, 6.187, 17.792], [-0.635, 4.219, 19.442], [2.402, 2.432, 23.522], [0.618, 0.695, 17.959], [0.795, 2.583, 19.854], [-0.407, 9.441, 23.45], [0.719, 4.326, 17.849], [0.97, 9.437, 21.983], [-0.441, 7.685, 21.506], [2.085, 0.689, 21.697], [2.402, 9.434, 23.508], [0.687, 9.483, 19.822], [9.619, 0.514, 19.427], [7.189, 5.738, 18.221], [0.461, 6.184, 15.997], [7.652, 5.944, 23.521], [8.805, 0.69, 23.091], [4.812, 0.696, 21.508], [0.966, 2.436, 21.996], [0.348, 7.863, 17.868], [4.841, 9.437, 23.455], [3.054, 0.746, 18.393], [6.217, 5.939, 21.993], [4.478, 4.888, 16.538], [7.333, 4.19, 21.713], [6.16, 3.903, 17.486], [2.403, 5.939, 23.519], [1.862, 9.479, 17.897], [6.22, 9.441, 21.992], [5.305, 6.501, 17.654], [3.302, 2.926, 16.679], [9.573, 7.703, 19.452], [6.513, 1.194, 16.273], [3.55, 7.684, 23.083], [0.965, 5.934, 21.995], [7.654, 9.44, 23.519], [4.292, 6.584, 19.356], [-0.408, 5.941, 23.467], [6.217, 2.44, 21.998], [2.879, 6.003, 16.152], [6.111, 5.963, 19.921], [2.882, 7.815, 18.589], [0.806, 2.487, 16.385], [8.615, 2.457, 19.326], [8.642, 5.641, 15.063], [8.735, 0.656, 17.533], [8.542, 9.4, 19.684], [7.654, 2.439, 23.527], [4.841, 5.938, 23.46], [-0.407, 2.436, 23.47], [2.082, 4.185, 21.71], [2.245, 9.695, 14.268], [9.449, 7.91, 15.832], [8.021, 7.508, 12.541], [8.693, 4.344, 17.593], [3.175, 8.113, 12.771], [6.956, 5.366, 13.747], [4.763, 2.793, 13.199], [2.418, 4.852, 12.102], [0.153, 7.852, 13.621], [4.41, 0.867, 16.586], [5.449, 5.764, 15.105], [3.563, 3.984, 14.295], [6.507, 9.378, 13.685], [2.017, 5.985, 13.995], [3.292, 5.089, 18.625], [7.337, 0.868, 14.192], [3.23, 9.551, 16.266], [6.36, 3.071, 14.158], [-0.503, 4.397, 15.898], [0.78, 4.085, 14.312], [8.956, 10.094, 14.907]]}, "notes_on_the_results": {"known_limit": "Where our DFT code holds a lanthanide's 4f shell in the core, it uses pslibrary's PAW files with an added f projector. That projector was set by agreement with VASP, so a repeat in VASP isn't wholly independent. "}, "run_times": ["melt and quench of 2 cells with the learned potential PET-MAD, 64 runs (165 atoms): 2,221 to 6,675 s each on 4 vCPUs (AMD EPYC, Intel Xeon).", "r²SCAN relaxation in our DFT code, 128 runs (165 atoms): 161 to 1,222 s each on 16 vCPUs (AMD EPYC, Intel Xeon).", "HSE06 single point in our DFT code, 4 runs (165 atoms): 526 to 1,057 s each on 16 vCPUs (AMD EPYC, Intel Xeon)."]}